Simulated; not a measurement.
{"formula": "NbRuSb", "space_group": "F-43m", "property": "doping limits", "method": {"name": "r²SCAN supercells of the charged native defects, at one k-point, corrected for their size, and set against HSE06's band edges", "program": "VASP 6.6.1, with our DFT code for the band edges and the permittivity, and pydefect 0.10.1 for the correction", "known_error": "Where two crystals' limits differed by 0.75 eV or more, the one with the lower value had reached the higher measured carrier density in 26 of 26 p-type pairs, mostly against three oxides, and 36 of 47 n-type ones, and in wide gaps the limits can be too hopeful by 0.7 eV or more."}, "notes": ["A limit is the Fermi level at which the first of these native defects costs nothing, and says nothing of whether a dopant dissolves or is shallow."], "caution": "The crystal's structure or ground state is in some doubt; see the notes after the results.", "values": {"host_band_gap_eV": 1.02, "p_type_limit_above_valence_band_eV": -0.03, "n_type_limit_below_conduction_band_eV": -0.4, "growth_for_these_limits": "the best for each doping"}, "structure": {"cell": {"a": 6.162}, "sites": [["Nb", "4a", 0, 0, 0], ["Ru", "4c", 0.25, 0.25, 0.25], ["Sb", "4b", 0.5, 0.5, 0.5]], "relaxed_in": "r²SCAN", "starting_structure": "a calculated one from the Materials Project"}, "ground_state": {"method": "r²SCAN", "program": "our DFT code", "energy_above_hull_meV_per_atom": 0, "magnetic_order": "none"}, "notes_on_the_results": {"notes": ["The limits are from vacancies of Nb, Ru and Sb; interstitial Nb, Ru and Sb; the antisites Nb on Ru, Nb on Sb, Ru on Nb, Ru on Sb, Sb on Nb and Sb on Ru. Net charges are in brackets, with any spin. The elements' usual charges are no guide here, so each is taken with its electrons paired at growing charges of both signs, up to one that is too great for it, and beyond 4 only as far as its ions' full charges lead. Unpaired electrons are tried where one of those states has a level for them. A listed state needn't be the defect's stable one anywhere in the gap, and at a high charge may include carriers that the host traps beside it. A defect that rebuilds its bonds in a way that wasn't calculated may cost less, which would make a limit too hopeful. The supercell has 48 atoms, and its images lie 10.7 Å apart. There, at one mean-value k-point, away from Γ, VASP relaxed 166 defect structures with PBEsol, and then, with r²SCAN, each defect's best at each charge that it held. A relaxation stops, often at its first step in the second functional, once it is predicted to gain under 4 meV more in the first or 8 meV in the second, and that gain is counted. One that runs out of steps may have up to 50 meV left. The size correction (after Kumagai and Oba) uses a static permittivity of 35.", "Aligned by the mean electrostatic potential, HSE06's valence-band top lies 0.29 eV below r²SCAN's, and its conduction-band bottom 0.17 eV above r²SCAN's, whose gap is 0.55 eV with the supercell's settings. These values leave out spin–orbit coupling, which narrows the ground state's gap by 0.02 eV. The chemical potentials are bounded by the crystal's competing phases, calculated in our DFT code with r²SCAN at 0 K. Any lower form of its own formula is ignored.", "p-type limit: −0.03 eV, counted from the valence-band top into the gap, and so inside the band. Only with the Fermi level there would interstitial Nb (5+) and interstitial Ru (2+) cost nothing. By HSE06's edges that is too near the edge to tell whether p-type doping is hindered. This is in the growth that favours p-type doping most, with chemical potentials, counted from the elements at 0 K, of −0.93 eV for Nb, −0.47 eV for Ru and −0.20 eV for Sb, in equilibrium with solid RuSb₂ from the Materials Project.", "In that growth, with the Fermi level at the valence-band top, the formation energies, in the order in which the donors would pin it, are 0.13 eV for interstitial Nb (5+), 0.05 eV for interstitial Ru (2+), 0.42 eV for interstitial Nb (4+, spin 1/2), 0.32 eV for interstitial Ru (3+, spin 1/2), 0.64 eV for interstitial Ru (4+, spin 1), 0.80 eV for interstitial Nb (3+, spin 1), 1.01 eV for Ru on Nb (2+, spin 1/2), 2.20 eV for the Ru vacancy (4+), 1.20 eV for the Ru vacancy (2+), 2.47 eV for Sb on Nb (4+), 1.86 eV for Sb on Nb (3+, spin 1/2), 1.27 eV for interstitial Nb (2+, spin 3/2), 1.29 eV for Sb on Nb (2+), 2.63 eV for interstitial Sb (4+, spin 1/2), 3.62 eV for Ru on Sb (5+), 4.85 eV for Nb on Sb (6+), 0.83 eV for Ru on Nb (+, spin 1), 2.51 eV for Ru on Sb (3+), 2.56 eV for interstitial Sb (3+), 4.31 eV for Nb on Sb (5+, spin 1/2), 3.53 eV for Sb on Ru (4+, spin 3/2), 3.86 eV for Nb on Sb (4+, spin 1), 3.51 eV for Nb on Sb (3+, spin 3/2), 4.54 eV for Sb on Ru (3+), 3.11 eV for Ru on Sb (2+, spin 1/2), 5.05 eV for Nb on Ru (3+, spin 1), 3.38 eV for Nb on Sb (2+, spin 1), 1.83 eV for the Nb vacancy (+), 2.33 eV for the Ru vacancy (+, spin 1/2), 5.28 eV for Sb on Ru (2+, spin 3/2), 2.84 eV for interstitial Nb (+, spin 1), 3.36 eV for Nb on Sb (+, spin 1/2), 3.70 eV for Ru on Sb (+, spin 1), 4.56 eV for Nb on Ru (+, spin 1), 4.81 eV for the Sb vacancy (+) and 6.51 eV for Sb on Ru (+, spin 1). Where a defect costs more at a greater charge, by these energies it never takes that charge with the Fermi level in the gap. Interstitial Nb (5+) has 4 Nb at 2.78 Å, 4 Sb at 2.79 Å and 6 Ru at 3.05 Å.", "n-type limit: −0.40 eV, counted from the conduction-band bottom into the gap, and so inside the band. Only with the Fermi level there would the Nb vacancy (5−) cost nothing. This is in the growth that favours n-type doping most, with chemical potentials, counted from the elements at 0 K, of −0.17 eV for Nb, −0.48 eV for Ru and −0.94 eV for Sb, in equilibrium with solid Nb₂Ru from OQMD and solid Nb₃Sb from the Materials Project. The limit depends on how stable solid Nb₂Ru really is, for which only a predicted structure was used.", "In that growth, with the Fermi level at the conduction-band bottom, the formation energies, in the order in which the acceptors would pin it, are 2.02 eV for the Nb vacancy (5−), 2.25 eV for the Nb vacancy (4−, spin 1/2), 3.27 eV for Nb on Sb (4−), 2.47 eV for the Nb vacancy (3−, spin 1), 3.48 eV for Ru on Sb (4−, spin 3/2), 2.86 eV for Nb on Sb (3−, spin 1/2), 3.10 eV for Ru on Nb (3−), 3.42 eV for Ru on Sb (3−, spin 1), 4.62 eV for the Sb vacancy (4−, spin 1/2), 2.50 eV for Nb on Sb (2−), 2.65 eV for Sb on Nb (2−), 2.69 eV for the Nb vacancy (2−, spin 3/2), 2.91 eV for Nb on Ru (2−, spin 1/2), 4.37 eV for the Sb vacancy (3−), 3.40 eV for Ru on Nb (2−, spin 1/2), 3.64 eV for Ru on Sb (2−, spin 1/2), 4.55 eV for the Sb vacancy (2−, spin 1/2), 2.42 eV for Sb on Nb (−, spin 1/2), 3.00 eV for the Nb vacancy (−, spin 1), 3.10 eV for Ru on Nb (−), 3.30 eV for Nb on Ru (−), 3.35 eV for interstitial Nb (−), 3.46 eV for Ru on Sb (−), 4.50 eV for the Sb vacancy (−), 8.23 eV for Sb on Ru (−) and 8.54 eV for interstitial Sb (−). Where a defect costs more at a greater charge, by these energies it never takes that charge with the Fermi level in the gap. Around the Nb vacancy (5−), its 4 nearest Ru (at first 2.67 Å away) move about 0.2 Å outwards, and its 6 nearest Sb (at first 3.08 Å away) move about 0.1 Å inwards.", "The Nb vacancy (3+), the Nb vacancy (2+), the Ru vacancy (5+), the Ru vacancy (3+), the Sb vacancy (3+), the Sb vacancy (2+), Nb on Ru (2+), Nb on Sb (8+), Nb on Sb (7+), Ru on Nb (3+), Ru on Sb (4+) and Sb on Nb (+) are left out, since each doesn't hold that charge here, and takes electrons from the valence band or from distant atoms. Interstitial Sb (+), the Ru vacancy (2−), the Ru vacancy (−), interstitial Nb (3−), interstitial Nb (2−), interstitial Ru (2−), interstitial Ru (−), interstitial Sb (3−), interstitial Sb (2−), Nb on Ru (3−), Nb on Sb (−), Sb on Nb (4−), Sb on Nb (3−), Sb on Ru (3−) and Sb on Ru (2−) are left out, since each doesn't hold that charge here, and gives electrons to the conduction band or to distant atoms. Whether a defect holds a charge was tested only in PBEsol or r²SCAN, so a state that is left out might be held with the Fermi level between r²SCAN's band edge and HSE06's. Both limits lie beyond r²SCAN's own band edges, so such a state could pin the Fermi level sooner. A hole or an electron in a wide orbital that is made of a band's own states is taken to move with that band's edge from r²SCAN to HSE06. The formation energies above include that change, which is 0.59 eV for the Ru vacancy (4+), 0.17 eV for the Ru vacancy (+, spin 1/2), 0.69 eV for interstitial Nb (+, spin 1), 0.59 eV for interstitial Ru (4+, spin 1), 0.29 eV for interstitial Ru (3+, spin 1/2), 0.29 eV for interstitial Sb (4+, spin 1/2), 0.29 eV for Nb on Ru (+, spin 1), 1.18 eV for Nb on Ru (3+, spin 1), 0.59 eV for Nb on Sb (2+, spin 1), 1.18 eV for Nb on Sb (4+, spin 1), 1.77 eV for Nb on Sb (6+), 0.88 eV for Nb on Sb (3+, spin 3/2), 0.29 eV for Nb on Sb (+, spin 1/2), 1.47 eV for Nb on Sb (5+, spin 1/2), 0.29 eV for Ru on Nb (2+, spin 1/2), 0.59 eV for Ru on Sb (5+), 0.59 eV for Sb on Nb (2+), 1.18 eV for Sb on Nb (4+), 0.88 eV for Sb on Nb (3+, spin 1/2), 0.52 eV for Sb on Ru (+, spin 1), 0.35 eV for Sb on Ru (3+), 0.17 eV for Sb on Ru (2+, spin 3/2), 0.17 eV for the Sb vacancy (2−, spin 1/2), 0.17 eV for the Sb vacancy (4−, spin 1/2), 1.04 eV for interstitial Nb (−), 0.69 eV for interstitial Sb (−), 0.35 eV for Nb on Sb (2−), 0.69 eV for Nb on Sb (4−), 0.52 eV for Nb on Sb (3−, spin 1/2), 0.69 eV for Ru on Nb (−), 0.17 eV for Ru on Sb (2−, spin 1/2), 0.35 eV for Sb on Nb (2−), 0.17 eV for Sb on Nb (−, spin 1/2) and 0.35 eV for Sb on Ru (−).", "The remaining notes are on the crystal's structure and ground state.", "Without spin–orbit coupling, a narrow gap in r²SCAN of a compound of Sb, Te, Hg or Tl can be too wide as well as too narrow."]}, "run_times": {"this_property": ["Our DFT code, r²SCAN single point (3 atoms, 6×6×6 k-mesh): 6 s on 4 vCPUs (AMD EPYC).", "Our DFT code, HSE06 single point with band energies (3 atoms, 6×6×6 k-mesh, bands at 3 k-points): 20 s on 16 vCPUs (AMD EPYC).", "Our DFT code, r²SCAN single point with band energies (3 atoms, 7×7×7 k-mesh, bands at 4 k-points): 5 s on 4 vCPUs (AMD EPYC).", "Our DFT code, r²SCAN DFPT Γ-point phonons, permittivity and Born charges with their ground state (3 atoms, 6×6×6 k-mesh, further k-points of its own for the field's response): 14 s on 4 vCPUs (AMD EPYC).", "pydefect, finite-size charge corrections, 253 runs: 2 to 4 s each on 4 vCPUs, summing to 9.2 min.", "Its runs, timed or not, include those on the perfect crystal, and any on an element, but not those behind its hull of competing phases."]}}